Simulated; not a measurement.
{"formula": "AgNI", "space_group": "P2_1/c", "property": "relaxed structure and formation energy", "method": {"name": "r²SCAN+rVV10", "program": "dft", "known_error": "On layered crystals in our tests, it missed measured formation enthalpies by 0.08 eV per atom and volumes by 1.9% on average. Its competing phases and elements may have used any of our builds. Put on one zero, their energies agreed within 0.13 meV per atom in nine of ten, but about one magnetic run in fifty ended in another state."}, "notes": ["The values with spin–orbit coupling rest on a further run, with no atom moved. All the others leave it out.", "The hull is built from a list of measured and predicted phases of these elements, in the same method. Most of those were relaxed by a learned potential and then loosely by DFT, which in a few left the potential's cell as it was.", "In our tests the cohesive energies of 22 transition metals missed by 0.4 eV per atom on average, and a compound carries its elements' errors in proportion.", "The formation energy is relative to fcc Ag, N₂ molecules and solid I₂.", "Our list of phases has no other structure of this formula, so none was compared.", "r²SCAN+rVV10 puts Cu's and Ag's filled d levels too high, so such a compound's gap is typically 1 to 2 eV too narrow, and can close.", "With spin–orbit coupling a gap in r²SCAN+rVV10 is usually too narrow, so it needn't be nearer the real one than the gap without."], "structure": {"cell": {"a": 10.244, "b": 4.226, "c": 7.973, "beta": 100.11}, "sites": [["Ag", "4e", 0.0659, 0.144, 0.3732], ["N", "4e", 0.4815, 0.1018, 0.4604], ["I", "4e", 0.1935, 0.607, 0.6213]], "relaxed_in": "r²SCAN+rVV10", "before_relaxation": {"source": "a calculated one from the Alexandria database", "space_group": "P2_1/c", "cell": {"a": 11.616, "b": 4.39, "c": 8.124, "beta": 94.15}, "sites": [["Ag", "4e", 0.0629, 0.1494, 0.3706], ["N", "4e", 0.4751, 0.0804, 0.4581], ["I", "4e", 0.1665, 0.6047, 0.6008]]}}, "values": {"formation_energy_eV_per_atom": -0.172, "energy_above_hull_meV_per_atom": 23, "cohesive_energy_eV_per_atom": 3.31, "band_gap_eV": 2.49, "gap_is_direct": true, "least_direct_gap_eV": 2.49, "density_g_per_cm3": 4.86, "volume_Å3_per_atom": 28.31, "magnetic_order": "none", "formation_energy_with_spin_orbit_eV_per_atom": -0.164, "band_gap_with_spin_orbit_eV": 2.38, "least_direct_gap_with_spin_orbit_eV": 2.38, "dimensions_of_bonding": 2, "is_polar": false, "nearest_neighbours_Å": {"N–N": 1.09, "Ag–I": 2.79}, "neighbours": {"Ag": "4 I at 2.79 to 3.14 Å and 3 Ag (1 at 2.89 and 2 at 3.04 Å) [AgI₄, with angles of 88 to 135°]", "N": "1 N at 1.09 Å", "I": "4 Ag at 2.79 to 3.14 Å"}, "lowest_mixture_of_other_formulas": [{"formula": "AgI", "space_group": "P6_3mc", "share_of_atoms": 0.667, "formation_energy_eV_per_atom": -0.269, "structure_is_from": "the Materials Project"}, {"formula": "N2", "space_group": "P4_2/mnm", "share_of_atoms": 0.333, "formation_energy_eV_per_atom": -0.047, "structure_is_from": "the Materials Project"}], "energy_above_that_mixture_meV_per_atom": 23}, "notes_on_the_results": {"notes": ["DFT reaches this structure both by itself and after a learned potential has taken the relaxation's first steps. No distortion of lower symmetry was looked for, except any that an order of spins or orbitals brings, so the crystal may be unstable against one.", "Through its 4 I, Ag shares edges with 2 Ag, and corners with 8 Ag (Ag–I–Ag 65 to 122°). That count leaves out N.", "The strongest bonds, judged by their lengths, form layers and separate N₂ groups, and the shortest contact between those is N–N at 3.43 Å. That joins two of one kind of part, and not parts of different kinds.", "No moments survive from a start with parallel spins.", "The band gap is direct, at Γ."]}, "run_times": {"relaxation_and_ground_state": ["The learned potential PET-MAD, first guess at the structure, which DFT may not use (12 atoms): 14 s on 4 vCPUs (AMD EPYC).", "r²SCAN+rVV10 single point, 3 runs (12 atoms): from 13 s (24 k-points) to 37 s (30 k-points, spin-polarised) on 4 vCPUs (Intel Xeon), summing to 72 s.", "r²SCAN+rVV10 relaxation, 3 runs (12 atoms): from 3 s (24 k-points, 2 steps) to 21 s (30 k-points, 8 steps) on 16 vCPUs, summing to 29 s.", "r²SCAN+rVV10 relaxation (12 atoms, 16 k-points, 9 steps): 38 s on 4 vCPUs (Intel Xeon).", "r²SCAN+rVV10 single point with band energies (12 atoms, 30 k-points, bands at 84 k-points): 6 s on 16 vCPUs (AMD EPYC).", "r²SCAN+rVV10 single point with band energies (12 atoms, 30 k-points, bands at 10 k-points): 19 s on 4 vCPUs (Intel Xeon).", "r²SCAN+rVV10+SOC single point with band energies, 2 runs (12 atoms, 24 k-points): 10 s (bands at 12 k-points) and 16 s (with a search for the band edges over many further k-points) on 16 vCPUs (Intel Xeon).", "Together these used 26 vCPU-minutes."]}}